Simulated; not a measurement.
{"what": "The passage of one Pt atom through monolayer 1H-TaS₂ with two S vacancies, one in each face and as close as they can be.", "series": ["Metals through monolayer 1H-TaS₂ with two S vacancies, one in each face and as close as they can be (the metal changes)", "Pt through openings in monolayer 1H-TaS₂ (the opening changes)", "Pt through sheets with two chalcogen vacancies, one in each face and as close as they can be (the sheet changes)"], "method": "Plane-wave PAW DFT in our DFT code, with a smooth cutoff about 570 eV, Gaussian smearing of 0.1 eV, a dipole correction and a search for lower electronic states at each minimum and top. Structures, and every value that names no other method, are from rev-vdW-DF2 on a shifted 2×2 k-mesh, at its own lattice constant. The values of r²SCAN+rVV10, RPBE are single points at those structures, and not their own minima or saddles. RPBE has no dispersion. In our tests r²SCAN+rVV10 made cells of this sheet magnetic with no guest, which is probably false and makes that method's values noisy. Each value under energies includes the change that rev-vdW-DF2 gave on a shifted 4×4 k-mesh. The periodic cell is neutral, with one guest, and the sheet free-standing, with no substrate, metal film or field. Energies are static, with no zero-point or thermal terms, and with collinear spin and no spin–orbit coupling.", "search": "The learned potential PET-MAD-S 1.6 proposed the structures: it dropped the atom on up to ten spots of each face (or of one, where they're alike) and put it at 16 random places in the sheet, all within 2.5 Å of the defect's middle, and relaxed 9 ways through, of which 1 had its minima relaxed in DFT. The minima and tops given here were then relaxed in rev-vdW-DF2, with every atom free and the cell fixed, the tops by a climbing elastic band. The atom was also dropped into the widest channel in rev-vdW-DF2 itself. The path is the lowest over all those hops, which may be joined through copies by symmetry. Hops that looked far lower than the highest weren't climbed. No path was tried on which the atom stays behind in place of one of the sheet's, so a lower route may exist.", "lab_check": "The barriers are unchecked, as we found no measured one for a metal's passage through a known opening. Against related measurements, mostly on supported sheets or bulk crystals, r²SCAN+rVV10 missed two of our marks. Taking a top under the free atom's energy plus 0.3 eV as passable, it gave 4 of 5 reported outcomes (3 of them inferred with DFT's help), but not the only one that was blocked, Au at bilayer silica. For K on graphene it gave a binding 46% (0.46 eV) stronger, and a height just over 7% lower, than those on graphite, against marks of 25% and 7%. It met our marks on 6 bond lengths in graphene's holes (1.2% off on average; 4 are EXAFS fits of N-doped carbon powders) and on adatoms' sites and magnetism (5 of 6 right, but not Co's site).", "known_errors": "The search can miss a lower path or minimum. A second one, with other random starts and twice the effort, moved 5 of 58 random cases' barriers by over 0.1 eV: one down by 0.4 eV (53%), and four up by 8 to 14%. Another learned potential led DFT to a barrier over 0.1 eV lower in 2 of 27 (by 4 to 5%), and to such a deeper minimum in 1 of 28 (by 7% of its binding). Cells about twice as large moved 10 barriers by 0.05 eV on average (1.5% of their mean, but 45% of the smallest), and their binding energies by up to 7%, though the cases that depend most on the k-mesh weren't among them. In 4 cases VASP, on the same structures, differed by up to 0.02 eV in the barrier (at most 8%) and up to 0.13 eV in the binding energy (29% of that one).", "definitions": "A minimum counts if the guest has pulled none of the sheet's atoms from its place and lies within 3.3 Å of the defect's axis, or else only where no other was found. A landing is the lowest such one that an atom dropped from that side relaxed into, which can lie within the sheet, or at which the proposed paths stopped at over 2.1 Å from the middle on that side, if the way from there has the same top. A barrier is the path's top over that landing, so it leaves out the energy to get away again afterwards. The binding energy is the free atom's and the empty sheet's, less that of the deepest minimum that counts, which needn't lie on the path. A height is over the sheet's middle plane, as that lies about the atom. The solid metal is fcc Pt.", "empty_sheet": {"cell": "Ta16S30", "unstrained_lattice_constant_A": 3.325, "faces_are_alike": true, "widest_straight_channel_radius_to_the_nuclei_A": 1.89, "cell_moment_muB": {"rev-vdW-DF2": 0.0, "r²SCAN+rVV10": 0.43, "RPBE": 0.0}, "work_function_of_the_upper_face_eV": 5.96, "about": "This is the lowest form that was found from starts near the plain cut. One whose atoms have hopped to other sites could be lower.", "largest_move_as_the_opening_relaxed_A": 0.08}, "free_atom_moment_muB": {"rev-vdW-DF2": 2.0, "r²SCAN+rVV10": 2.0, "RPBE": 2.0}, "outcome": "In rev-vdW-DF2 the opening holds the atom 3.1 eV more tightly than the perfect sheet does, so getting away costs more than passing.", "energies": {"barrier_from_above_eV": {"rev-vdW-DF2": 1.07, "r²SCAN+rVV10": 1.02, "RPBE": 1.25}, "binding_energy_eV": {"rev-vdW-DF2": 7.15, "r²SCAN+rVV10": 7.37, "RPBE": 5.94}, "top_over_the_free_atom_eV": {"rev-vdW-DF2": -6.08, "r²SCAN+rVV10": -6.35, "RPBE": -4.69}, "deepest_minimum_over_the_solid_metal_eV": {"rev-vdW-DF2": -1.25}, "top_over_the_solid_metal_eV": {"rev-vdW-DF2": -0.18}, "deepest_minimum_over_an_adatom_on_the_perfect_sheet_eV": {"rev-vdW-DF2": -3.11, "r²SCAN+rVV10": -3.63, "RPBE": -2.86}, "top_over_an_adatom_on_the_perfect_sheet_eV": {"rev-vdW-DF2": -2.04, "r²SCAN+rVV10": -2.61, "RPBE": -1.61}}, "agreement": {"barrier_from_above": "The 3 functionals span 0.23 eV (21% of rev-vdW-DF2's value), and agree on the sign.", "binding_energy": "The 3 functionals span 1.43 eV (20% of rev-vdW-DF2's value), and agree on the sign.", "top_over_the_free_atom": "The 3 functionals span 1.66 eV (27% of rev-vdW-DF2's value), and agree on the sign."}, "rates": {"about": "log₁₀ of the passages a second of an atom at the upper landing, by Arrhenius's law with an assumed, and not calculated, attempt frequency of 10¹³ per second. It leaves out getting away on the far side, and the atom's leaving by easier ways.", "at_100_C": {"rev-vdW-DF2": -1.5, "r²SCAN+rVV10": -0.8, "RPBE": -3.9, "spread_in_decades": 3.1}, "at_400_C": {"rev-vdW-DF2": 5.0, "r²SCAN+rVV10": 5.4, "RPBE": 3.6, "spread_in_decades": 1.7}}, "landing_from_above": {"height_A": 1.2, "nearest_neighbours_A": {"Ta": [2.53, 2.53, 2.54]}, "guest_hirshfeld_moment_muB": 0.0, "guest_bader_charge_e": -0.84, "largest_move_of_a_sheet_atom_A": 0.34, "cell_moment_muB": {"rev-vdW-DF2": 0.0, "r²SCAN+rVV10": 0.37, "RPBE": 0.0}, "work_function_of_the_upper_face_eV": 5.86}, "top_of_the_path": {"height_A": 0.0, "nearest_neighbours_A": {"Ta": [2.44, 2.44, 2.44]}, "guest_hirshfeld_moment_muB": 0.0, "guest_bader_charge_e": -0.95, "largest_move_of_a_sheet_atom_A": 0.57, "cell_moment_muB": {"rev-vdW-DF2": 0.0, "r²SCAN+rVV10": 1.12, "RPBE": 0.0}, "work_function_of_the_upper_face_eV": 5.91, "energy_of_bending_the_sheet_alone_eV": 1.01}, "path": {"about": "From above to below, in rev-vdW-DF2, without the finer mesh. Energies count from the landing from above, and the images' include the smearing's entropy.", "steps": [{"minimum_eV": 0.0, "height_A": 1.2, "nearest_neighbours_A": {"Ta": [2.53, 2.53, 2.54]}}, {"hop": "climbed", "top_eV": 1.07, "images_height_A": [1.2, 0.77, 0.0, -0.84, -1.2], "images_eV": [0.0, 0.4, 1.07, 0.3, 0.0], "images_cell_moment_muB": [0, 0, 0, 0, 0]}, {"minimum_eV": 0.0, "height_A": -1.2, "nearest_neighbours_A": {"Ta": [2.53, 2.53, 2.54]}}], "crosses_this_far_from_the_axis_A": 0.0}, "structures": {"about": "Cartesian positions in Å, from rev-vdW-DF2, of the guest and of 24 of the sheet's atoms about its way.", "cell": [[13.302, 0.0, 0.0], [-6.651, 11.52, 0.0], [0.0, 0.0, 17.0]], "empty": ["Ta -1.70 0.98 0.00", "Ta -3.27 3.82 0.00", "S -1.63 2.81 1.59", "S -1.63 2.81 -1.59", "Ta 1.66 -4.81 0.00", "Ta 0.00 -1.87 0.00", "S 1.60 -2.83 1.56", "S 1.60 -2.83 -1.56", "Ta 1.62 0.94 0.00", "S 3.25 0.03 1.56", "S 3.25 0.03 -1.56", "Ta -0.02 3.83 0.00", "S 1.65 2.81 1.55", "S 1.65 2.81 -1.55", "Ta 3.28 -1.90 0.00", "Ta 4.99 0.97 0.00", "Ta 3.32 3.88 0.00", "Ta -4.94 0.92 0.00", "S -3.25 0.01 1.59", "S -3.25 0.01 -1.59", "Ta -1.70 -4.82 0.00", "Ta -3.33 -1.90 0.00", "S -1.61 -2.83 1.55", "S -1.61 -2.83 -1.55"], "landing_from_above": ["Pt -0.01 0.01 1.19", "Ta -1.93 1.11 -0.06", "Ta -3.37 3.80 -0.01", "S -1.66 2.89 1.58", "S -1.63 2.90 -1.62", "Ta 1.62 -4.82 0.00", "Ta 0.00 -2.21 -0.03", "S 1.68 -2.89 1.59", "S 1.69 -2.86 -1.60", "Ta 1.92 1.11 -0.03", "S 3.34 -0.01 1.59", "S 3.32 -0.03 -1.60", "Ta 0.01 3.86 0.02", "S 1.66 2.90 1.59", "S 1.64 2.89 -1.61", "Ta 3.35 -1.94 0.02", "Ta 4.98 1.01 0.00", "Ta 3.37 3.81 0.00", "Ta -4.98 1.02 -0.01", "S -3.34 -0.01 1.58", "S -3.33 -0.04 -1.62", "Ta -1.62 -4.82 0.00", "Ta -3.34 -1.93 0.02", "S -1.68 -2.89 1.59", "S -1.69 -2.86 -1.61"], "top_of_the_path": ["Pt -0.01 0.01 0.01", "Ta -2.11 1.22 -0.25", "Ta -3.37 3.87 -0.05", "S -1.67 2.86 1.51", "S -1.65 3.02 -1.73", "Ta 1.66 -4.85 0.01", "Ta -0.01 -2.43 0.13", "S 1.74 -2.94 1.68", "S 1.68 -2.88 -1.55", "Ta 2.10 1.22 0.14", "S 3.42 -0.04 1.69", "S 3.33 -0.01 -1.55", "Ta 0.00 3.89 -0.02", "S 1.64 2.98 1.67", "S 1.68 2.90 -1.56", "Ta 3.36 -1.94 0.04", "Ta 5.03 0.99 0.02", "Ta 3.39 3.86 0.03", "Ta -5.04 0.98 -0.05", "S -3.31 0.02 1.51", "S -3.44 -0.08 -1.73", "Ta -1.65 -4.86 0.03", "Ta -3.37 -1.94 -0.02", "S -1.76 -2.91 1.67", "S -1.67 -2.91 -1.57"]}, "run_times": ["relaxation with rev-vdW-DF2 in our DFT code (3 atoms): 9 s on 8 vCPUs (AMD EPYC).", "starting structures, relaxed by the learned potential PET-MAD-S 1.6 (46 atoms): 27 s on 4 vCPUs (AMD EPYC).", "rev-vdW-DF2 relaxations in our DFT code, with searches for lower electronic states, 17 runs (46 to 47 atoms): 79 to 738 s each on 16 vCPUs (AMD EPYC).", "a search for resting places and paths, by the learned potential PET-MAD-S 1.6 (47 atoms): 442 s on 8 vCPUs (AMD EPYC).", "rev-vdW-DF2 climbing elastic band in our DFT code, with a search for lower electronic states at its top (47 atoms): 636 s on 16 vCPUs (AMD EPYC).", "single points in our DFT code, with searches for lower electronic states, by rev-vdW-DF2, r²SCAN+rVV10, RPBE, 4 runs (1 to 47 atoms): 348 to 2,735 s each on 16 vCPUs (AMD EPYC).", "single points in our DFT code, with searches for lower electronic states, by rev-vdW-DF2 (46 atoms): 176 s on 16 vCPUs (AMD EPYC).", "rev-vdW-DF2 relaxation of the solid metal in our DFT code (1 atoms): 13 s on 8 vCPUs (AMD EPYC)."]}